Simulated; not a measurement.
{"formula": "NaHF2", "space_group": "R-3m", "property": "spin–orbit splittings at the band edges", "method": {"name": "r²SCAN with spin–orbit coupling", "program": "dft", "known_error": "In our tests on 11 semiconductors with no atom heavier than tellurium, r²SCAN's split-off energies were typically 5% under the measured ones (in Carrier and Wei, arXiv:cond-mat/0403409), while its gaps are usually too narrow, and its spin splittings have had only one test against measurement (Sakano et al., arXiv:1205.3005)."}, "notes": ["The bands, and so the gap, were made self-consistent with spin–orbit coupling, with no atom moved.", "The crystal has an inversion, which with time reversal keeps every level twofold, so no band's spins are split.", "Coordinates of k are in the reciprocal axes of the conventional cell.", "The remaining notes are on the crystal's structure and ground state.", "The gap of a halide in r²SCAN is typically 25 to 35% too narrow, by our tests."], "values": {"r²SCAN_gap_without_the_coupling_eV": 7.81, "r²SCAN_gap_with_the_coupling_eV": 7.79, "valence_top_at": "zone-boundary point k = (0, 0, 1.5)", "conduction_bottom_at": "Γ", "valence_spin_splitting_meV": 0, "valence_spin_splitting_coefficient_α_eV_Å": 0, "conduction_spin_splitting_meV": 0, "conduction_spin_splitting_coefficient_α_eV_Å": 0}, "structure": {"cell": {"a": 3.427, "c": 13.712}, "sites": [["Na", "3a", 0, 0, 0], ["H", "3b", 0, 0, 0.5], ["F", "6c", 0, 0, 0.4172]], "relaxed_in": "r²SCAN", "starting_structure": "a measured one, of the deuterated compound, from the Crystallography Open Database"}, "ground_state": {"method": "r²SCAN", "program": "dft", "energy_above_hull_meV_per_atom": 0, "magnetic_order": "none"}, "notes_on_the_results": {"notes": ["Without the coupling, neither edge is a threefold level that lies clear of the other bands, so no split-off energy is given."]}, "run_times": {"this_property": ["r²SCAN+SOC single point with band energies (4 atoms, 196 k-points, with a search for the band edges over many further k-points): 7 s on 4 vCPUs (AMD EPYC)."]}}